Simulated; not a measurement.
{"step": "SiHI2* → SiI2* + H*", "face": "NbSi₂(10-12)", "about": "Part of a network of reactions for the thermal atomic layer deposition of NbSi2 on itself. The slab was cut from the crystal at rev-vdW-DF2's lattice (a = 4.810, c = 6.607 Å), and is 7.6 Å thick, with its lowest 52% of atoms held and Si outermost. In rev-vdW-DF2 it had the lowest surface energy, by only 1 to 3%, of 24 endings of 6 low-index faces that aren't polar, each in its smallest cell, at chemical potentials midway between those of the film's equilibria with its two neighbouring solids. In rev-vdW-DF2's tests of this slab with Cl, CO and an adatom, a finer k-mesh than the energies' moved an energy of adsorption by up to 0.006 eV (0.5%), a wider cell (where the site was the same) by 0.01 eV (1.0%), and more held layers by 0.03 eV (2.5%), where the percentages are of those energies' mean size.", "method": "Plane-wave PAW DFT in our DFT code. rev-vdW-DF2 made the structures and vibrations, from starts that learned potentials proposed, and r²SCAN+rVV10, optB88-vdW and RPBE are single points on those structures. optB88-vdW is close kin to rev-vdW-DF2, so their agreement shows little, and RPBE has no dispersion, so it binds large fragments too weakly. A star marks what is adsorbed. Each fragment is alone in its cell on a clean face, where a film that grows is crowded and rough. Energies are electronic, with no zero-point energy unless they say so. The slab is Nb27Si60, with its lowest 45 atoms held, in a cell of 1.53 nm² by 25 Å, with a dipole correction. Its k-mesh is 2×2 shifted for structures and 3×3 shifted for energies, which are extrapolated from a Gaussian smearing of 0.2 eV. Each energy had a search for lower electronic states. rev-vdW-DF2's also tested for a magnet, and the other methods have spin only where it found one. Wavenumbers are with the slab held still, so by the reduced mass the stretch of a bond to one of its atoms is too low, by up to about half where that atom is much the lighter. Reactants and products are each at their lowest found, and apart, from runs that aren't among those timed here. Atoms count as bonded within 1.22 times the sum of their covalent radii plus 0.1 Å, and hollows of different stacking aren't told apart.", "search": "The learned potential PET-MAD began 18 scans and 40 guesses with the bonds half made, and refined the lowest, which it also tried at 24 other places. Another learned potential climbed from 32 copies of the lowest tops. DFT tried 3 of the lowest paths, and a lower one may exist. Moves between sites and conformers are taken to be faster than the step. One calculator jumped between all these structures, which is the likely cause of any warning on its trajectory's energy.", "known_errors": ["Against 15 barriers of small molecules on Ru, Rh, Ir and NiAl, derived from measurements (three are those of functionals that match molecular beams, one of them RPBE), the mean absolute error was 0.41 eV (46% of the mean size) in rev-vdW-DF2, 0.50 (55%) in r²SCAN+rVV10, 0.35 (39%) in optB88-vdW and 0.16 (18%) in RPBE. On average rev-vdW-DF2 put the 7 from the gas 0.56 eV (77%) too low, the 5 splittings on the surface 0.29 eV (31%) too low and the 3 recombinations 0.28 eV (22%) too high. In rev-vdW-DF2, 29 differences between them of over 0.2 eV (0.87 on average) were 58% off, and 86% had the right sign. So rev-vdW-DF2 missed our pass mark (0.2 eV and 25%, with differences under 50% off and 85% right in sign). RPBE met it. Trends between faces are barely tested. No measured case had a halogen, a precursor or a large ligand, or was on Mo or a silicide.", "A random 162 steps were searched again on PET-MAD alone, about three times as hard and from another seed. In rev-vdW-DF2 its top was over 0.1 eV lower (about 14% of a typical barrier) in 24, and that much higher in 11. Only 10 of the lower ones were converged saddles that lead to the products, and those were at most 0.5 eV lower.", "As a test of the program alone, VASP made r²SCAN+rVV10 single points on the same structures for 1099 steps of smaller fragments without spin. Its barriers differed from our DFT code's by a mean 0.004 eV (0.6% of their mean size), and by at most 0.03."], "outcome": "The top is a saddle that was converged on DFT's forces, with a negative curvature along its mode. DFT relaxations from its two sides gave the structures before and after it. Those could stop at 0.05 eV/Å, so either may be a shelf and no true minimum.", "top_above_the_reactants_eV": {"rev-vdW-DF2": 0.21, "r²SCAN+rVV10": 0.19, "optB88-vdW": 0.27, "RPBE": 0.22, "range": "0.08 eV, 36% of their mean size (0.08 eV without RPBE)"}, "reaction_energy_eV": {"rev-vdW-DF2": -0.33, "r²SCAN+rVV10": -0.6, "optB88-vdW": -0.22, "RPBE": -0.3, "range": "0.38 eV, 105% of their mean size (0.38 eV without RPBE)", "signs": "agree"}, "rates": {"about": "By transition-state theory, at kT/h over the highest in free energy of the top and the two sides, with no tunnelling, diffusion or count of equivalent paths. Where two fragments meet, a constant is per site, and is to be multiplied by both coverages. The adsorbate's atoms vibrate harmonically on a rigid slab, with imaginary modes and those under 50 cm⁻¹ raised to that, which understates the entropy of what is loosely bound.", "°C": [200, 300, 400], "forward": {"rev-vdW-DF2_zero_point_change_to_the_top_eV": -0.06, "rev-vdW-DF2_prefactor_over_the_top_at_300_°C_per_s": "4.8e+12", "log10_rate_constant_per_s": {"rev-vdW-DF2": [11.0, 11.3, 11.6], "r²SCAN+rVV10": [11.3, 11.6, 11.8], "optB88-vdW": [10.4, 10.8, 11.1], "RPBE": [10.9, 11.2, 11.5], "range": [0.9, 0.8, 0.7], "range_without_RPBE": [0.9, 0.8, 0.7]}}, "backward": {"rev-vdW-DF2_zero_point_change_to_the_top_eV": -0.03, "rev-vdW-DF2_prefactor_over_the_top_at_300_°C_per_s": "7.6e+12", "log10_rate_constant_per_s": {"rev-vdW-DF2": [7.4, 8.4, 9.1], "r²SCAN+rVV10": [4.8, 6.3, 7.3], "optB88-vdW": [7.9, 8.8, 9.5], "RPBE": [7.6, 8.6, 9.2], "range": [3.1, 2.5, 2.2], "range_without_RPBE": [3.1, 2.5, 2.2]}}}, "in_rev-vdW-DF2": {"apart": {"SiHI2*": "Si to 1 Nb; I to 1 Nb and 1 Si", "H*": "H to 1 Nb and 1 Si", "SiI2*": "I to 1 Nb; Si to 1 Nb and 3 Si"}, "along_the_path": {"before": {"eV_against_the_top_on_the_structures_mesh": -0.02, "parting_Si2–H3_Å": 1.71, "bonded": "Si to 1 Nb and 1 Si; H to 1 Si; I to 1 Nb"}, "top": {"eV_against_the_top_on_the_structures_mesh": 0.0, "parting_Si2–H3_Å": 2.04, "bonded": "Si to 1 Nb and 1 Si; H to 1 Si; I to 1 Nb"}, "after": {"eV_against_the_top_on_the_structures_mesh": -0.31, "parting_Si2–H3_Å": 3.64, "bonded": "Si to 1 Nb and 1 Si; H to 1 Si; I to 1 Nb and 1 Si"}}, "at_the_top": {"bonds_to_the_slab_Å": {"Si2–Nb(s)": [2.5], "Si2–Si(s)": [2.6], "H3–Si(s)": [1.58], "I4–Nb(s)": [3.07]}, "own_bonds_Å": {"I1–Si2": 2.48, "Si2–I4": 2.66}, "bader_charge_e": -0.75, "bader_charges_e": {"I1": -0.42, "Si2": 0.63, "H3": -0.6, "I4": -0.36}, "work_function_eV": {"clean": 4.98, "with_it": 4.78}, "d_band_centre_of_the_bonded_atoms_when_clean_eV": 0.62, "largest_move_of_a_slab_atom_Å": 0.19, "wavenumbers_cm-1": "262i 24 27 30 61 73 101 232 308 392 527 1677", "structure_Å": "I1 0.00 0.00 3.15; Si2 0.73 -1.38 1.23; H3 -1.08 -2.32 1.18; I4 1.80 -3.59 2.26; Nb(s) 1.23 -1.08 -1.21; Si(s) -1.16 -2.14 -0.39; Nb(s) 2.59 -3.99 -0.68"}}, "doubts": ["Some of these results are doubtful; see the notes after them."], "notes_on_the_results": {"doubts": ["SiI2* moves distant atoms of the slab by up to 0.8 Å, so its energy may include a change of the face itself."]}, "run_times": ["a search for a fragment's poses with the learned potential PET-MAD (91 atoms): 613 s on 16 vCPUs (AMD EPYC).", "a search for a step's saddles with the learned potential PET-MAD (91 atoms): 434 s on 16 vCPUs (AMD EPYC).", "rev-vdW-DF2 search for a saddle and its ends in our DFT code, with the learned potential PET-MAD choosing the steps, 2 runs (91 atoms): 473 to 674 s each on 16 vCPUs (AMD EPYC).", "rev-vdW-DF2 relaxation of a slab in our DFT code (87 atoms): 33 s on 16 vCPUs (AMD EPYC).", "rev-vdW-DF2 single point on a slab in our DFT code, with a search for lower electronic states, 3 runs (87 to 91 atoms): 16 to 186 s each on 16 vCPUs (AMD EPYC).", "r²SCAN+rVV10 single point on a slab in our DFT code, with a search for lower electronic states, 2 runs (87 to 91 atoms): 89 to 127 s each on 16 vCPUs (AMD EPYC).", "optB88-vdW single point on a slab in our DFT code, with a search for lower electronic states, 2 runs (87 to 91 atoms): 39 to 48 s each on 16 vCPUs (AMD EPYC).", "RPBE single point on a slab in our DFT code, with a search for lower electronic states, 2 runs (87 to 91 atoms): 24 to 30 s each on 16 vCPUs (AMD EPYC).", "searches for saddles and their ends with a learned potential, and not DFT (91 atoms): 13 s on one shared H100.", "rev-vdW-DF2 force constants of an adsorbate by finite differences in our DFT code (91 atoms): 277 s on 16 vCPUs (AMD EPYC)."]}